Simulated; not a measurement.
{"formula": "Rb2K2HgBi2", "space_group": "R-3m", "property": "band gap", "method": {"name": "HSE06, without phonons or spin–orbit coupling, but for the values that name the coupling", "program": "dft", "known_error": "In our tests on 56 compounds of Tl, Pb or Bi, HSE06 without spin–orbit coupling missed the measured gap by 0.5 eV on average, and was usually too wide."}, "notes": ["The change that spin–orbit coupling makes to the gap is from HSE06 made self-consistent with it.", "The gap with the coupling is the one to compare with measurement.", "In our tests on 16 gaps under 4 eV, HSE06 with the coupling was 0.2 eV narrower than measured on average, and it can be 1 eV narrower in an ionic crystal.", "Coordinates of k are in the reciprocal axes of the conventional cell.", "The remaining notes are on the crystal's structure and ground state.", "The ground state's two gaps alone don't show whether spin–orbit coupling has inverted the bands."], "caution": "Some of these results are doubtful; see the notes after them.", "structure": {"cell": {"a": 6.185, "c": 30.037}, "sites": [["Rb", "6c", 0, 0, 0.3806], ["K", "6c", 0, 0, 0.2085], ["Hg", "3a", 0, 0, 0], ["Bi", "6c", 0, 0, 0.0914]], "relaxed_in": "r²SCAN+rVV10", "starting_structure": "a calculated one from the Open Quantum Materials Database"}, "values": {"band_gap_eV": 0.93, "gap_type": "indirect", "valence_top_at": "zone-boundary point k = (0, 0.5, 1)", "conduction_bottom_at": "Γ", "least_direct_gap_eV": 1.03, "least_direct_gap_at": "Γ", "band_gap_with_spin_orbit_eV": 0.54, "gap_type_with_spin_orbit": "indirect, but nearly direct", "least_direct_gap_with_spin_orbit_eV": 0.56}, "ground_state": {"method": "r²SCAN+rVV10", "program": "dft", "energy_above_hull_meV_per_atom": 5, "band_gap_eV": 0.71, "band_gap_with_spin_orbit_eV": 0.39, "magnetic_order": "none"}, "notes_on_the_results": {"notes": ["In so narrow a gap the coupling may have inverted the bands, which this calculation doesn't check."]}, "run_times": {"this_property": ["HSE06 single point with band energies, 3 runs (7 atoms): from 17 s (25 k-points, bands at 4 k-points) to 22 s (36 k-points, bands at 3 k-points) on 16 vCPUs (AMD EPYC), summing to 60 s.", "HSE06+SOC single point with band energies (7 atoms, 36 k-points, bands at 1 k-point): 88 s on 16 vCPUs (AMD EPYC).", "Together these used 39 vCPU-minutes."]}}